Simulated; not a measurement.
{"formula": "YNiGe3", "space_group": "Cmmm", "property": "relaxed structure and ground state", "method": {"name": "revPBE", "program": "dft", "in_general": "The crystal is relaxed with density functional theory in a plane-wave PAW code, using revPBE, a GGA functional, with spin. DFT starts from a learned potential's guess (PET-MAD or PET-OMat) where that lies near the starting structure, and from the starting structure too where the guess goes far. A few collinear magnetic orders are tried wherever a moment survives, and the relaxation keeps the starting symmetry unless such an order lowers it. All this is at 0 K, for perfectly ordered crystals, without zero-point energy, spin–orbit coupling, a Hubbard U or long-range dispersion forces."}, "values": {"volume_Å3_per_atom": 18.65, "density_g_per_cm3": 6.51, "formation_energy_eV_per_atom": -0.557, "band_gap_eV": 0.0, "magnetic_order": "none"}, "structure": {"cell": {"a": 4.144, "b": 21.809, "c": 4.127}, "sites": [["Y", "4i", 0, 0.1691, 0], ["Ni", "4j", 0, 0.3895, 0.5], ["Ge", "4i", 0, 0.4426, 0], ["Ge", "4j", 0, 0.0576, 0.5], ["Ge", "4j", 0, 0.2834, 0.5]], "relaxed_in": "revPBE", "starting_structure": "a calculated one from the Materials Project", "before_relaxation": {"space_group": "Cmmm", "cell": {"a": 4.066, "b": 21.508, "c": 4.088}, "sites": [["Y", "4i", 0, 0.1687, 0], ["Ni", "4j", 0, 0.39, 0.5], ["Ge", "4i", 0, 0.4427, 0], ["Ge", "4j", 0, 0.0573, 0.5], ["Ge", "4j", 0, 0.2839, 0.5]]}}, "notes_on_the_results": {"notes": ["Relaxed YNiGe₃: space group Cmmm, 10 atoms in the primitive cell, 18.65 Å³ per atom, 6.51 g/cm³", "Neighbours: Y has 10 Ge at 3.10 to 3.24 Å and 4 Ni at 3.19 Å. Ni has 5 Ge (1 at 2.31 and 4 at 2.37 Å) and 4 Y at 3.19 Å. Ge1 has 2 Ni at 2.37 Å, 1 Ge at 2.50 Å and 2 Y at 3.20 Å [4 more Ge at 2.92 Å]. Ge2 has 2 Ni at 2.37 Å, 1 Ge at 2.51 Å and 2 Y at 3.19 Å [4 more Ge at 2.92 Å]. Ge3 has 1 Ni at 2.31 Å, 2 Ge at 2.53 Å and 6 Y (4 at 3.10 and 2 at 3.24 Å).", "Formation energy: −0.557 eV per atom, from hcp Y (space group P6_3/mmc), ferromagnetic fcc Ni (space group Fm-3m) and Ge (space group Fd-3m).", "Magnetism: no moments. No lower state came from starting with parallel or opposed spins.", "Band gap (revPBE): none, so it is a metal. Its electrons could fill whole bands, but these overlap the next by at least 1.81 eV. The density of states at the Fermi level, averaged over about 0.1 eV, is 0.29 per eV per atom."]}, "run_times": {"this_calculation": ["revPBE single point, 10 runs (10 atoms): from 7 s (196 k-points, light settings) to 24 s (243 k-points, spin-polarised, light settings) on 4 vCPUs (AMD EPYC), summing to 2.0 min.", "revPBE single point, 4 runs (20 atoms, spin-polarised, light settings): from 10 s to 16 s (both of those: 100 k-points) on 16 vCPUs (AMD EPYC), summing to 53 s.", "revPBE relaxation (10 atoms, 243 k-points, 7 steps): 8 s on 16 vCPUs (AMD EPYC).", "revPBE single point with band energies (10 atoms, 240 k-points, bands at 212 k-points): 12 s on 16 vCPUs (Intel Xeon).", "Together these used 27 vCPU-minutes."]}}